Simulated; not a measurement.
{"formula": "Pt2AgGe4", "space_group": "C2/m", "property": "orbital make-up of the electronic states", "method": {"name": "r²SCAN, with Löwdin's projections of the states", "program": "our DFT code", "known_error": "In our tests on 61 crystals, our DFT code and VASP agreed within 0.05 eV on a centre and 1 point on a share nine times in ten, but another choice of orbitals often changes a share by 10 to 60% of itself, and typically moves a centre by 0.1 eV, or by 0.3 for an early metal's d and 0.7 for a metal's p."}, "notes": ["Our DFT code projects the states on free atoms' orbitals, made orthogonal by Löwdin's method, and our own script averages over energy, so counts and shares are approximate.", "A shell's centre is the mean energy of the middle 80% of its filled states, over all its element's atoms, and its marks are the means around their 10% and 90% points. Its count includes its share of the bonds, so a formally empty shell has one too.", "Energies are from the Fermi level, and states are counted down to −12 eV, or −17 for Ge 4s and Ge 4p. A shell may have gaps between its marks, so its centre is a mean and needn't be a level. Weight in a distant band can pull a mark far out, and the centre too.", "Densities of states are of both spins, and are converged to about 5%, except beside narrow peaks and in dips. Those at the Fermi level are averaged over about 0.1 eV, so beside a steep edge they take in its tail.", "The rest of the states lies in shells that aren't named, such as most elements' outer s, or in no orbital, as between the atoms. Most metals' empty p shells aren't projected on, so their neighbours' counts and shares take in part of that weight.", "These states are calculated without spin–orbit coupling, which would split Pt 5d."], "structure": {"cell": {"a": 7.134, "b": 4.108, "c": 9.208, "beta": 105.24}, "sites": [["Pt", "4i", 0.1014, 0, 0.3073], ["Ag", "2a", 0, 0, 0], ["Ge", "4i", 0.1993, 0, 0.5979], ["Ge", "4i", 0.3919, 0, 0.181]], "relaxed_in": "r²SCAN", "starting_structure": "a calculated one from the Alexandria database"}, "values": {"filled_shells": {"Pt 5d": {"electrons_per_atom": 8.9, "centre_eV": -4.37, "lower_mark_eV": -6.7, "upper_mark_eV": -2.3}, "Ag 4d": {"electrons_per_atom": 9.8, "centre_eV": -4.9, "lower_mark_eV": -6.0, "upper_mark_eV": -3.5}, "Ge 4s": {"electrons_per_atom": 1.6, "centre_eV": -8.6, "lower_mark_eV": -11.4, "upper_mark_eV": -2.2}, "Ge 4p": {"electrons_per_atom": 2.6, "centre_eV": -3.87, "lower_mark_eV": -8.2, "upper_mark_eV": -0.7}}, "states_at_the_fermi_level_per_eV_per_atom": 0.33, "mean_states_per_eV_per_atom_in_ranges_from_the_fermi_level": {"−1.5 to 0 eV": 0.39, "−0.3 to 0 eV": 0.32, "0 to 0.3 eV": 0.36, "0 to 1.5 eV": 0.36}, "shares_at_the_fermi_level_percent": {"Ge 4p": 59, "Pt 5d": 16, "Ge 4s": 13, "Ag 4d": 4, "the rest": 8}, "states_at_the_fermi_level_per_eV_per_atom_of_its_element": {"Pt 5d": 0.19, "Ag 4d": 0.098, "Ge 4s": 0.073, "Ge 4p": 0.34}}, "ground_state": {"method": "r²SCAN", "program": "our DFT code", "energy_above_hull_meV_per_atom": 105, "magnetic_order": "none"}, "notes_on_the_results": {"notes": ["Within 1.5 eV of the Fermi level the density of states, per eV and atom and averaged over about 0.1 eV, is highest (0.53) at +1.20 eV. Within 1.5 eV of the Fermi level it is lowest (0.26) at +0.70 eV.", "The remaining notes are on the crystal's structure and ground state.", "The crystal's structure is within 0.1 Å of space group R-3m."]}, "run_times": {"this_property": ["Our DFT code, r²SCAN single point with density of states (7 atoms, 10×10×10 k-mesh, 19×19×19 k-mesh for the density of states): 2.0 min on 16 vCPUs (Intel Xeon)."]}}